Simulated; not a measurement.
{"formula": "C4H6ClN3O4", "space_group": "P2_1/c", "property": "spin–orbit splittings at the band edges", "method": {"name": "r²SCAN with spin–orbit coupling", "program": "dft", "known_error": "In our tests on 11 semiconductors with no atom heavier than tellurium, r²SCAN's split-off energies were typically 5% under the measured ones (in Carrier and Wei, arXiv:cond-mat/0403409), while its gaps are usually too narrow, and its spin splittings have had only one test against measurement (Sakano et al., arXiv:1205.3005)."}, "notes": ["The bands, and so the gap, were made self-consistent with spin–orbit coupling, with no atom moved.", "The crystal has an inversion, which with time reversal keeps every level twofold, so no band's spins are split.", "Coordinates of k are in the reciprocal axes of the conventional cell.", "The remaining notes are on the crystal's structure and ground state.", "In a crystal of molecules, the gap in r²SCAN+rVV10 was typically 35 to 45% narrower than by G₀W₀ in our tests."], "structure": {"cell": {"a": 5.293, "b": 8.834, "c": 15.558, "beta": 107.55}, "sites": [["C", "4e", 0.0535, 0.1591, 0.1033], ["C", "4e", 0.1212, 0.1708, 0.0254], ["C", "4e", 0.151, 0.7466, 0.889], ["C", "4e", 0.2021, 0.6393, 0.0274], ["H", "4e", 0.0439, 0.2257, 0.4023], ["H", "4e", 0.1518, 0.0809, 0.1561], ["H", "4e", 0.2157, 0.7513, 0.8292], ["H", "4e", 0.2742, 0.1048, 0.0103], ["H", "4e", 0.2797, 0.5354, 0.1503], ["H", "4e", 0.4692, 0.0233, 0.5802], ["O", "4e", 0.1925, 0.2656, 0.8126], ["O", "4e", 0.1872, 0.0168, 0.7554], ["O", "4e", 0.4363, 0.673, 0.7265], ["O", "4e", 0.4654, 0.0764, 0.9018], ["N", "4e", 0.0075, 0.7303, 0.0388], ["N", "4e", 0.2745, 0.6479, 0.9516], ["N", "4e", 0.317, 0.5394, 0.09], ["Cl", "4e", 0.3537, 0.1326, 0.8106]], "relaxed_in": "r²SCAN+rVV10", "starting_structure": "a measured one from the Crystallography Open Database"}, "values": {"r²SCAN_gap_without_the_coupling_eV": 3.24, "r²SCAN_gap_with_the_coupling_eV": 3.24, "valence_top_at": "near k = (0.5, 0.42, −0.08)", "conduction_bottom_at": "zone-boundary point k = (0, 0.5, 0.5)", "valence_spin_splitting_meV": 0, "valence_spin_splitting_coefficient_α_eV_Å": 0, "conduction_spin_splitting_meV": 0, "conduction_spin_splitting_coefficient_α_eV_Å": 0}, "ground_state": {"method": "r²SCAN+rVV10", "program": "dft", "energy_above_hull_meV_per_atom": 604, "magnetic_order": "none"}, "notes_on_the_results": {"notes": ["Without the coupling, neither edge is a threefold level that lies clear of the other bands, so no split-off energy is given.", "The remaining notes are on the crystal's structure and ground state.", "Its volume ends 7% smaller than in the measured structure from which it began. The calculation leaves out thermal and zero-point expansion."]}, "run_times": {"this_property": ["r²SCAN single point, 2 runs (72 atoms): 8 s (16 k-points) and 24 s (60 k-points) on 16 vCPUs.", "r²SCAN single point with band energies, 4 runs (72 atoms, 16 k-points): from 29 s (bands at 15 k-points) to 40 s (bands at 19 k-points) on 16 vCPUs (Intel Xeon), summing to 2.4 min.", "r²SCAN+SOC single point with band energies (72 atoms, 16 k-points, with a search for the band edges over many further k-points): 54 s on 16 vCPUs (Intel Xeon).", "Together these used 61 vCPU-minutes."]}}